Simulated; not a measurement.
{"formula": "Pa(SeO3)2F", "space_group": "C2/c", "property": "refractive index and optical absorption", "method": {"name": "r²SCAN by independent particles, moved to HSE06's gap, without excitons, local fields, phonons or spin–orbit coupling", "program": "dft", "known_error": "In our tests on 54 crystals with direct gaps over 1.2 eV, it missed the refractive index measured below the gap by 3% on average, while Abbe numbers were about a quarter too high, and absorption near the edge was often only half the measured."}, "notes": ["The onsets share the error of HSE06's gap. In our three tests on gaps that end in an empty f level, HSE06 without spin–orbit coupling lay 0 to 1.1 eV above the measured optical gap.", "Coordinates of k are in the reciprocal axes of the conventional cell.", "The remaining notes are on the crystal's structure and ground state.", "Few compounds of Pa have been made, so a missing competing phase is likelier than usual.", "Where empty 5f levels set the gap, that in r²SCAN can be far narrower than a hybrid functional's, and we haven't tested it against measurement.", "With spin–orbit coupling a gap in r²SCAN is usually too narrow, so it needn't be nearer the real one than the gap without."], "caution": "Some of these results are doubtful; see the notes after them.", "values": {"refractive_index_at_long_wavelengths": 1.89, "electronic_permittivity": 3.57, "refractive_index_at_589_nm": 1.94, "refractive_index_at_589_nm_by_polarisation": {"at 9° from c": 1.89, "along b": 1.91, "nearly perpendicular to the bc plane": 2.0}, "birefringence_at_long_wavelengths": 0.093, "birefringence_at_589_nm": 0.106, "abbe_number": 26, "onset_of_direct_absorption_at_1_per_μm_eV": 4.48, "onset_above_band_gap_eV": 0.11, "onset_of_direct_absorption_at_10_per_μm_eV": 4.8, "direct_absorption_at_589_nm_per_μm": 0, "efficiency_of_an_ideal_solar_cell_0.5_μm_thick_by_direct_absorption_percent": 0.0}, "structure": {"cell": {"a": 11.95, "b": 7.071, "c": 8.765, "beta": 117.87}, "sites": [["Pa", "4e", 0, 0.2356, 0.25], ["Se", "8f", 0.1823, 0.3043, 0.7398], ["O", "8f", 0.0923, 0.2429, 0.5251], ["O", "8f", 0.1142, 0.4851, 0.2406], ["O", "8f", 0.1861, 0.1171, 0.2649], ["F", "4e", 0, 0.9342, 0.25]], "relaxed_in": "r²SCAN", "starting_structure": "a calculated one from the Alexandria database"}, "ground_state": {"method": "r²SCAN", "program": "dft", "energy_above_hull_meV_per_atom": 0, "magnetic_order": "none"}, "notes_on_the_results": {"notes": ["Every transition is moved up by 1.32 eV, which makes the least direct gap 4.41 eV, as in HSE06. The band gap in HSE06 is 4.37 eV, and without phonons nothing is absorbed between the two.", "The transition across r²SCAN's least direct gap, at the zone-boundary point k = (0.5, 0.5, −0.5), is forbidden or nearly so: its Kane energy 2|p|²/m is under 0.01 eV. The first transition at that point whose mean Kane energy is 1 eV or more lies 2.19 eV higher.", "The polarisations' onsets lie close together: their spread, from where one reaches 1 per μm to where all do, is 0.08 eV.", "Up to 11 eV, the mean ε₂, smoothed by 0.1 eV, has peaks of 3.4 at 5.3 eV, 3.7 at 7.6 eV and 3.4 at 10.5 eV.", "Local fields, which are strong in a molecule or a molecular ion, would lower the index most along its bonds, and can halve the birefringence. If p, d or f levels of Pa form a band edge, spin–orbit coupling mixes them, which can brighten a weak or forbidden transition, though not one that parity forbids. r²SCAN misplaces the f levels of Pa, so the transitions from or to them are unreliable.", "Spin–orbit coupling, which is left out, narrows the least direct gap by 0.16 eV, and may move the onsets by as much."]}, "run_times": {"this_property": ["HSE06 single point with band energies (20 atoms, 18 k-points, bands at 4 k-points): 89 s on 16 vCPUs (Intel Xeon).", "r²SCAN single point with independent-particle optics (20 atoms, 48 k-points, 179 bands, k·p interpolation between the k-points): 2.6 min on 4 vCPUs (Intel Xeon).", "r²SCAN single point with independent-particle optics (20 atoms, 48 k-points, 1 k-point for the optics, 58 empty bands): 48 s on 4 vCPUs (Intel Xeon).", "Together these used 37 vCPU-minutes."]}}